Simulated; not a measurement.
{"material": "TaB on GaAs(110)", "family": "metallic compounds on III–V and II–VI semiconductors", "design": {"semiconductor": "GaAs", "face": "(110)", "contact": "TaB"}, "name": "TaB on GaAs(110)", "semiconductor": "GaAs", "semiconductor_face": "(110)", "contact": "TaB", "contact_structure": "relaxed from COD 2310099", "contact_space_group": "Cmcm", "spin": "none, so any magnetic order is left out", "terminating_element": null, "segregated_element": null, "method": "Periodic cells of alternating semiconductor and contact, each with two interfaces and its own orientation of the contact, which takes the strain. The learned potential PET-MAD chose each cell's endings and arrangement. Our DFT code then relaxed all but the semiconductor's middle in r²SCAN (PAW, 480 eV). A barrier joins r²SCAN's Fermi level to the bulk's HSE06 band edges through the electrostatic potential in that middle, with spin–orbit coupling in the valence edge. It and the interface energy are means of the cell's two interfaces. The interface energy is against the bulk semiconductor and the strained contact, whose strain energy is the learned potential's, at the chemical potentials given, which are in the middle of any range that is left free, and against the pure element for any added atoms. That with no reservoir has each cell at the potentials that favour it least, of those that the two crystals allow. A relaxation has settled once its forces are under 0.12 eV/Å and the next step promises under 0.03 eV, or once they are under 0.35 eV/Å and two steps have gained under 0.03 eV.", "check_against_measurements": {"summary": "This method failed its comparison with measurements on such contacts. Against 47 published barriers of cleanly laid contacts on III–V crystals, nearly all pure metals and two on an antimony-covered face, it was 0.30 eV off (root mean square), and 0.19 eV too low on average. The difference between two contacts on one crystal was 0.22 eV off, which is worse than the 0.17 eV of predicting none, though the difference between two semiconductors under one metal did beat that. These compounds, the ordered alloys and interface energies are unchecked. So these values are this method's, and aren't known to be a real contact's.", "properties": {}}, "notes": ["arsenic's chemical potential is against its layers as r²SCAN relaxed them, which lie much further apart than in grey arsenic", "every interface is clean and at 0 K; the search lets the outer 3 to 4 Å of each crystal mix, which for a reactive metal can take up most or all of the contact, as that may be only 11 Å thick", "the search is short and can miss the lowest arrangement, and the barriers have no image lowering or band bending", "the k-mesh is shifted to leave out the zone's centre, so states at a band's very edge aren't sampled; a negative barrier means that the Fermi level lies in the band, and its size is rough", "VASP supplied the band edges' small steps from the k-mesh to the true extrema, and the spin–orbit shift"], "caution": "Some of these results are doubtful; see the notes after them.", "electron_barrier_eV": 0.52, "hole_barrier_eV": 0.71, "hse06_band_gap_eV": 1.23, "interface_energy_J_per_m2": 1.85, "interface_energy_with_no_reservoir_J_per_m2": 2.48, "values_are": "means over the cells", "cells_without_a_result": 0, "barrier_standard_error_eV": 0.12, "barrier_standard_error_is": "from these cells' scatter", "chemical_potentials_against_the_elements_eV": {"Ga": -0.45, "As": -0.45, "Ta": -0.88, "B": -0.88}, "cells": [{"contact_face": "(010)", "contact_strains_percent": [-0.1, -2.1], "area_angstrom2": 90.9, "formula": "As57B54Ga55Ta55", "electron_barrier_eV": 0.4, "hole_barrier_eV": 0.83, "interface_energy_J_per_m2": 1.87, "rough_electron_barriers_at_the_semiconductors_upper_and_lower_faces_from_the_field_in_its_middle_eV": [0.33, 0.47], "k_mesh": [4, 4, 1], "largest_force_eV_per_angstrom": 0.09, "relaxation_settled": true, "thickest_mixed_layer_angstrom": 0.0, "contact_atoms": 109, "contact_atoms_over_3.6_angstrom_from_the_semiconductors": 74, "structure_from_the_learned_potential": {"lattice_angstrom": [[8.019, 5.671, 0.0], [-8.019, 5.671, 0.0], [2.282, -3.354, 41.681]], "species": ["Ta", "Ta", "Ta", "Ta", "Ta", "Ta", "Ta", "Ta", "Ta", "B", "B", "B", "B", "B", "B", "B", "B", "B", "B", "B", "B", "B", "B", "B", "B", "B", "B", "Ta", "Ta", "Ta", "Ta", "Ta", "Ta", "Ta", "Ta", "Ta", "As", "As", "As", "Ga", "As", "Ga", "Ga", "As", "As", "Ga", "Ga", "As", "Ga", "As", "As", "Ga", "As", "As", "As", "As", "Ga", "Ga", "Ga", "Ga", "Ga", "Ga", "Ga", "Ga", "As", "As", "As", "As", "Ga", "As", "Ga", "As", "Ga", "As", "Ga", "As", "Ga", "As", "Ga", "As", "Ga", "As", "Ga", "As", "Ga", "As", "Ga", "As", "Ga", "As", "Ga", "As", "Ga", "As", "Ga", "As", "Ga", "As", "Ga", "As", "Ga", "As", "Ga", "As", "Ga", "As", "Ga", "As", "Ga", "As", "Ga", "As", "Ga", "As", "Ga", "As", "Ga", "As", "Ga", "As", "Ga", "As", "Ga", "As", "As", "As", "As", "As", "Ga", "Ga", "Ga", "Ga", "Ga", "Ga", "Ga", "Ga", "As", "As", "As", "As", "As", "Ga", "As", "Ga", "Ta", "As", "As", "Ga", "Ga", "Ta", "Ta", "Ta", "Ta", "Ta", "Ta", "Ta", "Ta", "Ta", "B", "B", "B", "B", "B", "B", "B", "B", "B", "B", "B", "B", "B", "B", "B", "B", "B", "B", "Ta", "Ta", "Ta", "Ta", "Ta", "Ta", "Ta", "Ta", "Ta", "Ta", "Ta", "Ta", "Ta", "Ta", "Ta", "Ta", "Ta", "Ta", "B", "B", "B", "B", "B", "B", "B", "B", "B", "B", "B", "B", "B", "B", "B", "B", "B", "B", "Ta", "Ta", "Ta", "Ta", "Ta", "Ta", "Ta", "Ta", "Ta"], "cartesian_positions_angstrom": [[0.558, 6.992, -18.767], [-3.902, 7.627, -18.764], [3.233, 8.882, -18.762], [-1.225, 9.525, -18.759], [-2.113, 5.101, -18.753], [-0.331, 2.577, -18.744], [5.007, 6.364, -18.74], [2.344, 4.467, -18.736], [-6.58, 5.734, -18.734], [-1.66, 7.314, -18.0], [0.999, 9.201, -17.991], [-4.347, 5.415, -17.988], [4.565, 4.161, -17.976], [2.801, 6.688, -17.974], [-2.57, 2.889, -17.968], [0.107, 4.776, -17.956], [7.234, 6.047, -17.952], [1.899, 2.262, -17.944], [-2.556, 8.579, -17.098], [1.904, 7.947, -17.093], [-3.456, 4.155, -17.071], [-1.676, 1.634, -17.063], [-5.222, 6.658, -17.024], [3.677, 5.416, -17.013], [0.094, 10.455, -17.009], [1.012, 3.514, -16.998], [-0.779, 6.043, -16.986], [-2.988, 6.4, -16.23], [-0.313, 8.251, -16.217], [1.463, 5.766, -16.215], [-1.259, 3.793, -16.169], [-5.69, 4.423, -16.173], [5.877, 5.096, -16.146], [3.267, 3.174, -16.119], [0.54, 1.351, -16.105], [4.13, 7.646, -16.095], [-3.486, 4.383, -14.666], [-2.417, 8.428, -14.545], [1.787, 7.839, -14.462], [0.872, 3.895, -14.436], [-1.69, 1.609, -14.406], [0.23, 10.529, -14.405], [3.598, 5.321, -14.374], [-5.796, 7.435, -14.055], [-3.908, 4.114, -12.09], [-2.114, 8.731, -12.02], [2.006, 8.521, -12.005], [-0.014, 4.219, -12.025], [-1.908, 2.683, -11.984], [0.014, 9.961, -12.009], [3.903, 4.462, -11.966], [2.005, 2.898, -11.829], [-2.028, 7.132, -10.131], [1.978, 7.107, -10.021], [-5.955, 7.023, -9.978], [6.036, 7.038, -9.964], [-3.949, 5.618, -10.089], [-0.026, 5.7, -10.059], [0.03, 11.352, -9.987], [3.98, 5.73, -9.928], [-2.013, 8.485, -8.047], [2.002, 2.829, -8.012], [2.005, 8.521, -8.01], [-1.985, 2.848, -8.006], [0.004, 4.273, -8.04], [-3.991, 4.25, -8.039], [-0.005, 9.907, -8.016], [4.003, 4.239, -8.002], [-4.01, 5.671, -6.015], [2.005, 7.088, -6.015], [0.0, 0.0, -6.015], [-2.005, 7.088, -6.015], [0.0, 5.671, -6.015], [-2.005, 1.418, -6.015], [4.01, 5.671, -6.015], [2.005, 1.418, -6.015], [-2.005, 8.506, -4.01], [-4.01, 4.253, -4.01], [2.005, 2.835, -4.01], [0.0, 9.924, -4.01], [2.005, 8.506, -4.01], [0.0, 4.253, -4.01], [-2.005, 2.835, -4.01], [4.01, 4.253, -4.01], [-8.019, 5.671, -2.005], [-2.005, 7.088, -2.005], [4.01, 5.671, -2.005], [2.005, 1.418, -2.005], [-4.01, 5.671, -2.005], [2.005, 7.088, -2.005], [0.0, 5.671, -2.005], [6.015, 7.088, -2.005], [2.005, 2.835, 0.0], [0.0, 9.924, 0.0], [-2.005, 2.835, 0.0], [4.01, 4.253, 0.0], [-2.005, 8.506, 0.0], [-4.01, 4.253, 0.0], [2.005, 8.506, 0.0], [0.0, 4.253, 0.0], [4.01, 5.671, 2.005], [-6.015, 7.088, 2.005], [0.0, 5.671, 2.005], [-2.005, 1.418, 2.005], [0.0, 0.0, 2.005], [-2.005, 7.088, 2.005], [-4.01, 5.671, 2.005], [2.005, 7.088, 2.005], [-2.005, 2.835, 4.01], [4.01, 4.253, 4.01], [2.005, 8.506, 4.01], [0.0, 4.253, 4.01], [2.005, 2.835, 4.01], [0.0, 9.924, 4.01], [-2.005, 8.506, 4.01], [-4.01, 4.253, 4.01], [0.0, 5.671, 6.015], [-2.005, 1.418, 6.015], [-4.01, 5.671, 6.015], [2.005, 7.088, 6.015], [4.01, 5.671, 6.015], [-6.015, 7.088, 6.015], [0.0, 0.0, 6.015], [-2.005, 7.088, 6.015], [-4.012, 4.195, 7.969], [4.005, 4.263, 8.032], [0.029, 4.226, 8.027], [-0.031, 9.947, 8.048], [1.954, 8.542, 7.967], [-1.986, 2.86, 7.987], [-2.002, 8.517, 8.014], [2.036, 2.81, 8.049], [3.974, 5.884, 9.864], [-4.021, 5.537, 9.957], [-0.058, 11.41, 10.001], [0.169, 5.498, 10.086], [-2.048, 7.029, 10.029], [1.93, 7.211, 9.986], [6.013, 7.213, 10.017], [-5.975, 6.989, 10.062], [4.068, 4.768, 12.006], [-2.8, 8.427, 12.107], [-3.818, 4.605, 12.346], [1.612, 7.954, 12.367], [-1.081, 6.427, 12.433], [0.538, 4.163, 12.459], [-0.204, 10.815, 12.462], [-2.193, 2.0, 12.464], [-5.554, 7.168, 12.517], [2.82, 3.695, 14.079], [5.526, 5.505, 14.094], [-0.723, 8.681, 14.101], [0.158, 1.754, 14.107], [-6.048, 4.889, 14.116], [3.705, 8.103, 14.139], [-1.624, 4.242, 14.154], [-3.399, 6.756, 14.156], [1.063, 6.136, 14.22], [-1.168, 6.463, 14.919], [-2.951, 8.996, 14.966], [-5.635, 7.106, 14.977], [-2.067, 2.05, 14.988], [3.293, 5.868, 14.985], [1.492, 8.381, 15.007], [-0.279, 10.887, 15.04], [0.606, 3.941, 15.037], [-3.846, 4.578, 15.059], [4.179, 4.588, 15.912], [-2.06, 7.739, 15.914], [6.85, 6.473, 15.928], [1.498, 2.69, 15.929], [0.614, 9.633, 15.943], [-4.747, 5.839, 15.954], [-0.285, 5.199, 15.952], [-2.959, 3.313, 15.968], [2.402, 7.118, 15.971], [-4.298, 8.054, 16.697], [-6.961, 6.163, 16.713], [0.158, 7.421, 16.708], [4.63, 6.783, 16.713], [-1.619, 9.944, 16.715], [-2.504, 5.53, 16.717], [-0.728, 2.993, 16.727], [1.96, 4.891, 16.729], [2.832, 9.313, 16.739], [2.394, 7.104, 18.558], [-0.28, 5.214, 18.557], [-2.953, 3.323, 18.564], [0.61, 9.626, 18.564], [-2.065, 7.735, 18.55], [-4.735, 5.846, 18.563], [6.85, 6.472, 18.565], [4.178, 4.583, 18.558], [1.504, 2.691, 18.564], [0.165, 7.42, 19.307], [-2.508, 5.53, 19.309], [2.839, 9.31, 19.314], [-1.616, 9.938, 19.308], [-4.289, 8.048, 19.306], [-6.961, 6.159, 19.312], [4.622, 6.789, 19.308], [1.948, 4.898, 19.308], [-0.725, 3.008, 19.309], [1.056, 6.159, 20.334], [-1.615, 4.269, 20.336], [3.73, 8.049, 20.34], [-0.726, 8.678, 20.335], [-3.397, 6.789, 20.336], [-6.071, 4.899, 20.339], [5.512, 5.528, 20.336], [2.841, 3.637, 20.334], [0.167, 1.748, 20.338], [-1.172, 6.477, 21.08], [-3.844, 4.583, 21.087], [1.501, 8.366, 21.084], [-2.952, 8.991, 21.081], [-5.622, 7.101, 21.09], [-0.278, 10.883, 21.084], [3.284, 5.845, 21.082], [0.612, 3.953, 21.083], [-2.063, 2.064, 21.088]]}, "structure_relaxed_in_r2scan": {"lattice_angstrom": [[8.019, 5.671, 0.0], [-8.019, 5.671, 0.0], [2.288, -3.273, 41.688]], "species": ["Ta", "Ta", "Ta", "Ta", "Ta", "Ta", "Ta", "Ta", "Ta", "B", "B", "B", "B", "B", "B", "B", "B", "B", "B", "B", "B", "B", "B", "B", "B", "B", "B", "Ta", "Ta", "Ta", "Ta", "Ta", "Ta", "Ta", "Ta", "Ta", "As", "As", "As", "Ga", "As", "Ga", "Ga", "As", "As", "Ga", "Ga", "As", "Ga", "As", "As", "Ga", "As", "As", "As", "As", "Ga", "Ga", "Ga", "Ga", "Ga", "Ga", "Ga", "Ga", "As", "As", "As", "As", "Ga", "As", "Ga", "As", "Ga", "As", "Ga", "As", "Ga", "As", "Ga", "As", "Ga", "As", "Ga", "As", "Ga", "As", "Ga", "As", "Ga", "As", "Ga", "As", "Ga", "As", "Ga", "As", "Ga", "As", "Ga", "As", "Ga", "As", "Ga", "As", "Ga", "As", "Ga", "As", "Ga", "As", "Ga", "As", "Ga", "As", "Ga", "As", "Ga", "As", "Ga", "As", "Ga", "As", "Ga", "As", "As", "As", "As", "As", "Ga", "Ga", "Ga", "Ga", "Ga", "Ga", "Ga", "Ga", "As", "As", "As", "As", "As", "Ga", "As", "Ga", "Ta", "As", "As", "Ga", "Ga", "Ta", "Ta", "Ta", "Ta", "Ta", "Ta", "Ta", "Ta", "Ta", "B", "B", "B", "B", "B", "B", "B", "B", "B", "B", "B", "B", "B", "B", "B", "B", "B", "B", "Ta", "Ta", "Ta", "Ta", "Ta", "Ta", "Ta", "Ta", "Ta", "Ta", "Ta", "Ta", "Ta", "Ta", "Ta", "Ta", "Ta", "Ta", "B", "B", "B", "B", "B", "B", "B", "B", "B", "B", "B", "B", "B", "B", "B", "B", "B", "B", "Ta", "Ta", "Ta", "Ta", "Ta", "Ta", "Ta", "Ta", "Ta"], "cartesian_positions_angstrom": [[0.541, 6.898, -18.781], [-3.924, 7.539, -18.78], [3.214, 8.798, -18.781], [-1.246, 9.438, -18.785], [-2.128, 5.019, -18.773], [-0.345, 2.496, -18.759], [4.985, 6.282, -18.755], [2.321, 4.392, -18.745], [-6.6, 5.645, -18.746], [-1.682, 7.229, -18.028], [0.976, 9.116, -18.013], [-4.368, 5.334, -17.994], [4.546, 4.081, -18.004], [2.782, 6.597, -17.976], [-2.578, 2.808, -17.994], [0.085, 4.697, -17.957], [7.214, 5.96, -17.982], [1.879, 2.184, -17.954], [-2.583, 8.494, -17.12], [1.882, 7.855, -17.1], [-3.481, 4.071, -17.081], [-1.688, 1.547, -17.07], [-5.241, 6.578, -16.999], [3.667, 5.331, -17.017], [0.064, 10.362, -17.008], [0.983, 3.441, -17.004], [-0.794, 5.968, -17.012], [-2.99, 6.302, -16.227], [-0.349, 8.152, -16.237], [1.426, 5.682, -16.196], [-1.297, 3.747, -16.162], [-5.72, 4.318, -16.164], [5.85, 5.009, -16.169], [3.254, 3.078, -16.133], [0.518, 1.256, -16.158], [4.108, 7.608, -16.098], [-3.554, 4.354, -14.606], [-2.39, 8.318, -14.594], [1.711, 7.839, -14.516], [0.623, 4.153, -14.183], [-1.643, 1.59, -14.473], [1.06, 11.048, -14.001], [3.46, 5.216, -14.389], [-5.967, 7.73, -13.985], [-3.895, 4.06, -12.086], [-2.107, 8.772, -12.163], [2.0, 8.46, -12.068], [-0.057, 4.239, -11.835], [-1.89, 2.613, -12.047], [0.075, 10.014, -12.027], [3.914, 4.524, -12.002], [2.013, 2.999, -11.713], [-2.032, 7.225, -10.156], [1.983, 7.124, -10.01], [-5.938, 7.028, -9.95], [6.062, 7.04, -9.959], [-3.917, 5.646, -10.116], [-0.06, 5.786, -9.986], [0.054, 11.336, -9.976], [3.996, 5.763, -9.938], [-2.023, 8.511, -8.043], [2.013, 2.845, -8.0], [2.018, 8.535, -8.011], [-1.98, 2.852, -8.009], [0.002, 4.287, -8.022], [-3.976, 4.268, -8.053], [0.002, 9.91, -7.997], [4.003, 4.263, -8.006], [-4.01, 5.671, -6.015], [2.005, 7.088, -6.015], [0.0, 0.0, -6.015], [-2.005, 7.088, -6.015], [0.0, 5.671, -6.015], [-2.005, 1.418, -6.015], [4.01, 5.671, -6.015], [2.005, 1.418, -6.015], [-2.005, 8.506, -4.01], [-4.01, 4.253, -4.01], [2.005, 2.835, -4.01], [0.0, 9.924, -4.01], [2.005, 8.506, -4.01], [0.0, 4.253, -4.01], [-2.005, 2.835, -4.01], [4.01, 4.253, -4.01], [-8.019, 5.671, -2.005], [-2.005, 7.088, -2.005], [4.01, 5.671, -2.005], [2.005, 1.418, -2.005], [-4.01, 5.671, -2.005], [2.005, 7.088, -2.005], [0.0, 5.671, -2.005], [6.015, 7.088, -2.005], [2.005, 2.835, 0.0], [0.0, 9.924, 0.0], [-2.005, 2.835, 0.0], [4.01, 4.253, 0.0], [-2.005, 8.506, 0.0], [-4.01, 4.253, 0.0], [2.005, 8.506, 0.0], [0.0, 4.253, 0.0], [4.01, 5.671, 2.005], [-6.015, 7.088, 2.005], [0.0, 5.671, 2.005], [-2.005, 1.418, 2.005], [0.0, 0.0, 2.005], [-2.005, 7.088, 2.005], [-4.01, 5.671, 2.005], [2.005, 7.088, 2.005], [-2.005, 2.835, 4.01], [4.01, 4.253, 4.01], [2.005, 8.506, 4.01], [0.0, 4.253, 4.01], [2.005, 2.835, 4.01], [0.0, 9.924, 4.01], [-2.005, 8.506, 4.01], [-4.01, 4.253, 4.01], [0.0, 5.671, 6.015], [-2.005, 1.418, 6.015], [-4.01, 5.671, 6.015], [2.005, 7.088, 6.015], [4.01, 5.671, 6.015], [-6.015, 7.088, 6.015], [0.0, 0.0, 6.015], [-2.005, 7.088, 6.015], [-4.001, 4.184, 7.942], [4.012, 4.266, 8.035], [0.044, 4.244, 8.04], [-0.019, 9.952, 8.038], [1.963, 8.544, 7.956], [-1.963, 2.867, 7.981], [-1.989, 8.528, 8.004], [2.045, 2.805, 8.07], [3.996, 5.87, 9.895], [-3.99, 5.501, 9.958], [-0.059, 11.368, 10.048], [0.141, 5.61, 10.064], [-2.037, 7.003, 9.955], [1.972, 7.239, 9.971], [6.034, 7.214, 10.006], [-5.964, 6.947, 10.056], [4.072, 4.707, 12.001], [-2.717, 8.417, 12.029], [-3.797, 4.647, 12.388], [1.55, 7.893, 12.348], [-1.111, 6.391, 12.451], [0.506, 4.2, 12.384], [-0.207, 10.767, 12.486], [-2.259, 1.992, 12.422], [-5.532, 7.273, 12.458], [2.789, 3.683, 14.089], [5.52, 5.521, 14.087], [-0.708, 8.679, 14.1], [0.146, 1.748, 14.123], [-6.061, 4.88, 14.123], [3.696, 8.086, 14.128], [-1.632, 4.239, 14.158], [-3.414, 6.75, 14.155], [1.043, 6.13, 14.218], [-1.182, 6.458, 14.941], [-2.961, 8.992, 14.942], [-5.653, 7.095, 14.997], [-2.076, 2.042, 15.008], [3.285, 5.863, 14.97], [1.483, 8.381, 15.003], [-0.286, 10.896, 15.043], [0.598, 3.932, 15.033], [-3.849, 4.573, 15.05], [4.169, 4.583, 15.898], [-2.07, 7.738, 15.922], [6.843, 6.473, 15.953], [1.485, 2.682, 15.951], [0.603, 9.628, 15.956], [-4.751, 5.836, 15.96], [-0.292, 5.194, 15.972], [-2.97, 3.307, 15.966], [2.389, 7.112, 15.954], [-4.304, 8.045, 16.702], [-6.969, 6.158, 16.729], [0.151, 7.416, 16.712], [4.614, 6.779, 16.715], [-1.63, 9.936, 16.715], [-2.513, 5.526, 16.727], [-0.741, 2.988, 16.737], [1.955, 4.892, 16.736], [2.823, 9.3, 16.734], [2.38, 7.1, 18.559], [-0.293, 5.21, 18.554], [-2.967, 3.317, 18.56], [0.599, 9.621, 18.562], [-2.074, 7.729, 18.548], [-4.743, 5.843, 18.561], [6.836, 6.466, 18.556], [4.166, 4.578, 18.548], [1.49, 2.69, 18.558], [0.155, 7.416, 19.3], [-2.522, 5.523, 19.305], [2.829, 9.306, 19.305], [-1.627, 9.933, 19.303], [-4.301, 8.045, 19.301], [-6.974, 6.156, 19.304], [4.61, 6.781, 19.304], [1.938, 4.893, 19.304], [-0.738, 3.002, 19.305], [1.046, 6.156, 20.338], [-1.628, 4.265, 20.339], [3.715, 8.047, 20.341], [-0.738, 8.673, 20.342], [-3.406, 6.784, 20.341], [-6.08, 4.892, 20.343], [5.498, 5.524, 20.343], [2.831, 3.634, 20.335], [0.156, 1.742, 20.343], [-1.183, 6.471, 21.08], [-3.856, 4.576, 21.097], [1.487, 8.364, 21.091], [-2.966, 8.983, 21.082], [-5.631, 7.099, 21.085], [-0.29, 10.881, 21.086], [3.274, 5.842, 21.085], [0.602, 3.949, 21.082], [-2.074, 2.057, 21.09]]}}, {"contact_face": "(110)", "contact_strains_percent": [3.8, -0.3], "area_angstrom2": 45.5, "formula": "As28B24Ga26Ta30", "electron_barrier_eV": 0.63, "hole_barrier_eV": 0.59, "interface_energy_J_per_m2": 1.83, "k_mesh": [6, 4, 1], "largest_force_eV_per_angstrom": 0.099, "relaxation_settled": true, "thickest_mixed_layer_angstrom": 0.0, "contact_atoms": 54, "contact_atoms_over_3.6_angstrom_from_the_semiconductors": 40, "structure_from_the_learned_potential": {"lattice_angstrom": [[0.0, 5.671, 0.0], [-8.019, 0.0, 0.0], [1.34, 0.917, 41.032]], "species": ["Ta", "Ta", "Ta", "B", "B", "B", "B", "B", "B", "Ta", "Ta", "Ta", "Ta", "Ta", "Ta", "As", "Ga", "As", "Ga", "As", "As", "As", "Ga", "Ga", "Ga", "Ga", "As", "As", "Ga", "As", "Ga", "As", "Ga", "As", "Ga", "As", "Ga", "As", "Ga", "As", "Ga", "As", "Ga", "As", "Ga", "As", "Ga", "As", "Ga", "As", "Ga", "As", "Ga", "As", "Ga", "As", "As", "As", "Ga", "Ga", "Ga", "Ga", "As", "As", "Ga", "As", "As", "Ga", "As", "Ta", "Ta", "Ta", "Ta", "Ta", "Ta", "B", "B", "B", "B", "B", "B", "Ta", "Ta", "Ta", "Ta", "Ta", "Ta", "B", "B", "B", "B", "B", "B", "Ta", "Ta", "Ta", "Ta", "Ta", "Ta", "B", "B", "B", "B", "B", "B", "Ta", "Ta", "Ta"], "cartesian_positions_angstrom": [[-0.064, 1.674, -17.03], [-2.741, 5.45, -17.028], [-5.406, 3.57, -17.013], [-1.378, 3.522, -16.16], [-4.022, 1.638, -16.144], [-6.719, 5.399, -16.125], [-2.124, 1.739, -15.782], [-7.454, 3.634, -15.76], [-4.801, 5.517, -15.734], [-6.063, 1.707, -14.94], [-0.766, 5.463, -14.907], [-3.393, 3.584, -14.9], [-0.739, 2.623, -14.102], [-3.399, 0.714, -14.069], [-6.092, 4.486, -13.998], [-7.414, 0.869, -12.853], [-5.118, 2.278, -12.408], [-0.18, 4.242, -12.196], [-2.569, 2.525, -12.12], [-4.072, 4.626, -12.17], [-5.98, 1.484, -10.095], [-2.058, 1.447, -9.981], [-0.032, 5.725, -10.07], [-4.042, 5.698, -9.901], [-6.014, 2.827, -8.028], [-1.978, 2.849, -7.992], [-8.005, 4.274, -8.058], [-4.008, 4.216, -7.996], [-4.01, 0.0, -6.015], [-6.015, 1.418, -6.015], [0.0, 0.0, -6.015], [-2.005, 1.418, -6.015], [-2.005, 2.835, -4.01], [-4.01, 4.253, -4.01], [-6.015, 2.835, -4.01], [0.0, 4.253, -4.01], [0.0, 0.0, -2.005], [-2.005, 1.418, -2.005], [-4.01, 0.0, -2.005], [-6.015, 1.418, -2.005], [-6.015, 2.835, 0.0], [0.0, 4.253, 0.0], [-2.005, 2.835, 0.0], [-4.01, 4.253, 0.0], [-4.01, 0.0, 2.005], [-6.015, 1.418, 2.005], [0.0, 0.0, 2.005], [-2.005, 1.418, 2.005], [-2.005, 2.835, 4.01], [-4.01, 4.253, 4.01], [-6.015, 2.835, 4.01], [0.0, 4.253, 4.01], [0.0, 0.0, 6.015], [-2.005, 1.418, 6.015], [-4.01, 0.0, 6.015], [-6.015, 1.418, 6.015], [-8.02, 4.212, 7.99], [-4.002, 4.273, 8.056], [-5.992, 2.848, 7.99], [-2.01, 2.83, 8.024], [-0.036, 5.689, 9.897], [-4.052, 5.723, 10.074], [-6.078, 1.447, 9.989], [-1.978, 1.473, 10.086], [-6.586, 2.537, 12.12], [-0.094, 4.619, 12.174], [-4.17, 4.231, 12.181], [-1.114, 2.243, 12.387], [-3.434, 0.874, 12.856], [-2.106, 4.488, 13.995], [-7.431, 0.738, 14.066], [-4.781, 2.644, 14.106], [-7.409, 3.561, 14.888], [-4.77, 5.435, 14.902], [-2.04, 1.659, 14.93], [-0.707, 5.381, 15.734], [-3.358, 3.488, 15.754], [-6.046, 1.588, 15.781], [-1.436, 3.619, 16.116], [-6.802, 5.486, 16.137], [-4.113, 1.704, 16.159], [-2.752, 5.446, 17.012], [-5.427, 3.558, 17.026], [-0.076, 1.67, 17.025], [-5.407, 0.699, 17.924], [-2.731, 2.594, 17.915], [-0.062, 4.481, 17.908], [-4.031, 4.428, 18.807], [-1.362, 0.644, 18.804], [-6.707, 2.538, 18.81], [-2.12, 4.557, 19.182], [-7.466, 0.774, 19.187], [-4.79, 2.664, 19.189], [-0.746, 2.616, 20.067], [-6.092, 4.507, 20.072], [-3.419, 0.726, 20.071], [-6.072, 1.644, 20.959], [-3.4, 3.534, 20.958], [-0.727, 5.424, 20.957], [-4.699, 5.371, 21.846], [-2.029, 1.592, 21.839], [-7.374, 3.483, 21.839], [-2.788, 5.5, 22.221], [-0.114, 1.719, 22.217], [-5.458, 3.611, 22.222], [-1.415, 3.561, 23.102], [-6.758, 5.451, 23.112], [-4.084, 1.667, 23.119]]}, "structure_relaxed_in_r2scan": {"lattice_angstrom": [[0.0, 5.671, 0.0], [-8.019, 0.0, 0.0], [1.327, 0.889, 41.091]], "species": ["Ta", "Ta", "Ta", "B", "B", "B", "B", "B", "B", "Ta", "Ta", "Ta", "Ta", "Ta", "Ta", "As", "Ga", "As", "Ga", "As", "As", "As", "Ga", "Ga", "Ga", "Ga", "As", "As", "Ga", "As", "Ga", "As", "Ga", "As", "Ga", "As", "Ga", "As", "Ga", "As", "Ga", "As", "Ga", "As", "Ga", "As", "Ga", "As", "Ga", "As", "Ga", "As", "Ga", "As", "Ga", "As", "As", "As", "Ga", "Ga", "Ga", "Ga", "As", "As", "Ga", "As", "As", "Ga", "As", "Ta", "Ta", "Ta", "Ta", "Ta", "Ta", "B", "B", "B", "B", "B", "B", "Ta", "Ta", "Ta", "Ta", "Ta", "Ta", "B", "B", "B", "B", "B", "B", "Ta", "Ta", "Ta", "Ta", "Ta", "Ta", "B", "B", "B", "B", "B", "B", "Ta", "Ta", "Ta"], "cartesian_positions_angstrom": [[-0.032, 1.705, -17.068], [-2.716, 5.481, -17.07], [-5.376, 3.6, -17.053], [-1.357, 3.541, -16.205], [-3.982, 1.674, -16.206], [-6.692, 5.426, -16.185], [-2.098, 1.786, -15.822], [-7.429, 3.668, -15.792], [-4.778, 5.551, -15.792], [-6.037, 1.726, -14.99], [-0.751, 5.5, -14.976], [-3.385, 3.64, -14.983], [-0.727, 2.675, -14.097], [-3.376, 0.764, -14.117], [-6.071, 4.545, -14.017], [-7.426, 0.894, -12.91], [-5.039, 2.284, -12.462], [-0.078, 4.249, -12.166], [-2.528, 2.473, -12.123], [-4.044, 4.676, -12.222], [-6.029, 1.487, -10.122], [-2.072, 1.41, -9.953], [-0.036, 5.691, -10.012], [-4.094, 5.693, -9.921], [-6.03, 2.81, -8.043], [-2.011, 2.845, -7.998], [-8.022, 4.246, -8.019], [-4.035, 4.216, -7.995], [-4.01, 0.0, -6.015], [-6.015, 1.418, -6.015], [0.0, 0.0, -6.015], [-2.005, 1.418, -6.015], [-2.005, 2.835, -4.01], [-4.01, 4.253, -4.01], [-6.015, 2.835, -4.01], [0.0, 4.253, -4.01], [0.0, 0.0, -2.005], [-2.005, 1.418, -2.005], [-4.01, 0.0, -2.005], [-6.015, 1.418, -2.005], [-6.015, 2.835, 0.0], [0.0, 4.253, 0.0], [-2.005, 2.835, 0.0], [-4.01, 4.253, 0.0], [-4.01, 0.0, 2.005], [-6.015, 1.418, 2.005], [0.0, 0.0, 2.005], [-2.005, 1.418, 2.005], [-2.005, 2.835, 4.01], [-4.01, 4.253, 4.01], [-6.015, 2.835, 4.01], [0.0, 4.253, 4.01], [0.0, 0.0, 6.015], [-2.005, 1.418, 6.015], [-4.01, 0.0, 6.015], [-6.015, 1.418, 6.015], [-8.05, 4.211, 7.991], [-4.019, 4.245, 8.016], [-6.025, 2.842, 7.993], [-2.027, 2.81, 8.039], [-0.102, 5.685, 9.914], [-4.062, 5.689, 10.006], [-6.101, 1.407, 9.947], [-2.034, 1.482, 10.117], [-6.551, 2.482, 12.111], [-0.062, 4.652, 12.208], [-4.063, 4.215, 12.136], [-1.058, 2.244, 12.455], [-3.457, 0.867, 12.902], [-2.082, 4.515, 13.994], [-7.383, 0.758, 14.089], [-4.774, 2.67, 14.096], [-7.389, 3.582, 14.966], [-4.757, 5.446, 14.963], [-2.036, 1.668, 14.965], [-0.683, 5.404, 15.774], [-3.338, 3.508, 15.777], [-6.014, 1.623, 15.81], [-1.427, 3.649, 16.149], [-6.795, 5.518, 16.194], [-4.113, 1.74, 16.194], [-2.74, 5.474, 17.037], [-5.419, 3.591, 17.049], [-0.06, 1.7, 17.05], [-5.398, 0.722, 17.964], [-2.715, 2.616, 17.943], [-0.058, 4.505, 17.948], [-4.011, 4.447, 18.822], [-1.344, 0.667, 18.822], [-6.692, 2.556, 18.831], [-2.115, 4.581, 19.213], [-7.46, 0.799, 19.218], [-4.784, 2.686, 19.215], [-0.733, 2.631, 20.077], [-6.076, 4.522, 20.08], [-3.407, 0.743, 20.077], [-6.062, 1.658, 20.994], [-3.389, 3.552, 20.991], [-0.716, 5.442, 20.99], [-4.686, 5.384, 21.862], [-2.016, 1.606, 21.853], [-7.354, 3.496, 21.854], [-2.782, 5.515, 22.243], [-0.112, 1.737, 22.246], [-5.454, 3.627, 22.247], [-1.402, 3.572, 23.108], [-6.749, 5.465, 23.12], [-4.076, 1.678, 23.129]]}}], "notes_on_the_results": {"notes": ["in cell 2 the two interfaces together are rich in the semiconductor's anions, as the search could choose among a face's endings and add atoms; a real contact with fewer to draw on could have another barrier", "the search could add or remove atoms at the chemical potentials given, as if from a reservoir, and the interface energy includes what that gained; had the two crystals been their only source, with pure elements left over, the same cells would give 2.48 J/m², or less if those elements reacted in turn", "the calculated gap is 0.2 to 0.4 eV narrower than the measured one"]}, "run_times": ["structure search with the learned potential PET-MAD, 6 runs (108 to 221 atoms): 352 to 1,007 s each on 16 vCPUs (Intel Xeon).", "r²SCAN relaxation in our DFT code (221 atoms): 315 s on 60 vCPUs (AMD EPYC).", "r²SCAN single point in our DFT code (221 atoms): 2,533 s on 60 vCPUs (Intel Xeon).", "r²SCAN relaxation in our DFT code (108 atoms): 113 s on 16 vCPUs (AMD EPYC).", "r²SCAN single point in our DFT code (108 atoms): 252 s on 16 vCPUs (AMD EPYC)."]}